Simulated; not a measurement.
{"material": "A free film of monoclinic (P2₁/c) HfO2 with (100) faces, 6 layers of cations thick, at +1.5% biaxial strain, bare", "series": ["A free film of monoclinic (P2₁/c) HfO2 with (100) faces, 6 layers of cations thick, bare. What changes is the strain.", "A free film of HfO2 with faces that come from the fluorite cube's {100}, 6 layers of cations thick, at +1.5% biaxial strain, bare. What changes is the phase and its face.", "A free film of a compound in the phase monoclinic (P2₁/c) with (100) faces, 6 layers of cations thick, at +1.5% biaxial strain, bare. What changes is the compound."], "method": "Plane-wave PAW DFT in VASP 6.6.1, with static nuclei and a 600 eV cutoff, on a neutral periodic film of Hf12O24 with 14 Å of vacuum and a dipole correction. It was cut from the crystal's r²SCAN+rVV10 structure (indexed on a cell of 5.087, 5.183 and 5.249 Å at 90.0°, 99.3° and 90.0°), with a face of 5.261 × 5.328 Å at 90.0°. Energies are on a 2×2 k-mesh that is shifted off Γ. Levels are on a 2×2 one with Γ, which can miss a band's edge, and so are HSE06's energies, as differences from r²SCAN+rVV10's. One-shot HSE06 is HSE06's energy and levels on r²SCAN+rVV10's orbitals, without self-consistency. There is no vibrational energy, substrate or electrode. The learned potential PET-MAD, with an electrostatic term of ours, relaxed 407 arrangements of a face on 2 cuts of the crystal, with the inside held, and then 26 whole films. It also relaxed 4 starts made from the forms that like films take at another thickness or strain, in a smaller cell or in a like compound. With steps from PET-MAD, r²SCAN+rVV10 relaxed 1 structure. No larger cell was searched, and no other phase unless this film or a like one fell into it. Every atom was free, with no symmetry. The other functionals' values are single points on that structure and on its crystal's. By our own marks, a film keeps its phase if at most a twentieth of its middle layers' bonds break, as few are new, and as vectors they lie within 0.42 Å of the crystal's on average. A bond that moves by over 1.2 Å counts as broken.", "known_errors": ["r²SCAN+rVV10's bare surface energies, as means over Wulff shapes, against 17 measured on oxides, nearly all by calorimetry on powders: 28% off on average (our mark is 25%), and 7 are too large in size; the changes between them are 79% off (mark 50%), and 37 of 49 go the right way. This missed our marks. The measurements disagree too: monoclinic ZrO2 has 3.45 J/m² by its heat of solution (Radha et al., 2009), and 1.93 by that of adsorbing water (Drazin and Castro, 2015).", "r²SCAN+rVV10's shifts of the outer atoms, against 18 from diffraction on TiO2, Al2O3, MgO and ZnO: 64% off on average (our mark is 40%), and 12 are too large in size; 16 of 18 have the right sign. This missed our marks.", "The crystals' ionisation energies in HSE06, one-shot or self-consistent, against 9 from photoemission on oxides and GaN: 7% off on average (our mark is 10%), and 3 are too large in size; the changes between them are 71% off (mark 50%), and 24 of 27 go the right way. This missed our marks.", "A search with twice the effort, from another seed, found a lower form, by over 0.02 J/m², in 0 of 40 bare films that keep their phase. The largest gain was 0.00 J/m², or 0% of their mean surface energy.", "The records give the forms so found, but a film with no such start may have missed as much.", "In PBEsol, Quantum ESPRESSO's energies for each area differ from VASP's by 1.1% on average, in 82 of our bare films.", "On average over the 348 of our bare HfO2 films that had both, one-shot HSE06 differs from self-consistent HSE06 by 0.3% in the energy for each area, +0.05 eV (+0.6%) in the ionisation energy and +0.13 eV (+2.5%) in the gap.", "Another code, our DFT code, with its own PAW files, puts the polar, antipolar and tetragonal crystals' r²SCAN+rVV10 energies over the monoclinic's within 2.1 meV per cation of VASP's, and within 3.5%."], "thickness_at_the_crystal's_density_nm": 1.49, "r²SCAN+rVV10_phase": "Of the 40 bonds that its middle has as cut, it has broken 0, and it has made 0 new. As vectors they lie 0.03 Å from the crystal's. The coordination there is 6.7. So it keeps its phase.", "energies": {"about": "The film's energy over that of its crystal under the same strain, for the area of its two faces, so it's their mean.", "surface_energy_J_per_m2": {"r²SCAN+rVV10": 2.138, "r²SCAN": 1.907, "PBEsol": 1.759, "LDA": 1.97, "one-shot HSE06": 1.771, "HSE06": 1.767, "spread_as_percent_of_the_main_value": 18}, "the_compound's_usual_phase": "monoclinic (P2₁/c)", "the_film's_energy_over_that_phase's_crystal_meV_per_cation": {"r²SCAN+rVV10": 643.3, "r²SCAN": 569.7, "PBEsol": 530.2, "LDA": 611.7, "one-shot HSE06": 534.7, "HSE06": 533.5}, "its_own_crystal's_part_of_that_meV_per_cation": {"r²SCAN+rVV10": 20.1, "r²SCAN": 13.7, "PBEsol": 17.3, "LDA": 37.4, "one-shot HSE06": 18.2, "HSE06": 18.2}}, "r²SCAN+rVV10_stress": {"about": "The film's stress beyond its crystal's, as the mean of its two faces. It's positive where a face would shrink, and x is along the cell's first axis.", "surface_stress_N_per_m": {"xx": -0.07, "yy": -0.18, "xy": 0.0}, "the_crystal's_own_GPa": {"xx": 6.96, "yy": 5.48, "xy": -0.01}}, "levels_eV": {"the_top's_vacuum_over_the_bottom's": {"r²SCAN+rVV10": 0.0, "r²SCAN": 0.0, "PBEsol": 0.0, "LDA": 0.0, "HSE06": 0.0}, "about_the_edges": "Against the vacuum beside each face. The film's own edges are its last filled and first empty levels, wherever in the film they lie. The crystal's edges are those of the bulk, placed by the mean potential at the middle layers' cations, so they leave out surface states and confinement.", "the_film's_own_edges": {"r²SCAN+rVV10": {"top": {"ionisation_energy": 7.56, "electron_affinity": 3.46}, "bottom": {"ionisation_energy": 7.56, "electron_affinity": 3.46}, "gap": 4.1}, "one-shot HSE06": {"top": {"ionisation_energy": 8.3, "electron_affinity": 3.0}, "bottom": {"ionisation_energy": 8.3, "electron_affinity": 3.01}, "gap": 5.29}, "HSE06": {"top": {"ionisation_energy": 8.27, "electron_affinity": 3.11}, "bottom": {"ionisation_energy": 8.28, "electron_affinity": 3.11}, "gap": 5.16}}, "the_crystal's_edges": {"r²SCAN+rVV10": {"top": {"ionisation_energy": 8.0, "electron_affinity": 3.48}, "bottom": {"ionisation_energy": 8.0, "electron_affinity": 3.48}, "gap": 4.52}, "one-shot HSE06": {"top": {"ionisation_energy": 8.73, "electron_affinity": 3.01}, "bottom": {"ionisation_energy": 8.73, "electron_affinity": 3.01}, "gap": 5.72}, "HSE06": {"top": {"ionisation_energy": 8.74, "electron_affinity": 3.12}, "bottom": {"ionisation_energy": 8.74, "electron_affinity": 3.12}, "gap": 5.62}}}, "r²SCAN+rVV10_structure": {"about": "Coordinations are Hoppe's effective ones, with their weighted bond lengths. An anion's charge is Bader's, with its hydrogens'. A face's anions are those down to 1.2 Å under its outer layer of cations.", "space_group_within_0.05_A": "P2_1/c", "its_cut_leaves_two_like_faces": true, "the_crystal": {"coordination": 6.7, "bond_A": 2.135, "bader_charge_e": 2.65, "anions": ["4 O on 3 cations at 2.08 Å, -1.30 e", "4 O on 4 cations at 2.20 Å, -1.35 e"]}, "layers_of_cations_from_the_top": {"coordination": [5.1, 6.6, 6.7, 6.7, 6.6, 5.1], "bond_A": [2.076, 2.13, 2.135, 2.135, 2.13, 2.076], "bader_charge_e": [2.57, 2.64, 2.65, 2.65, 2.64, 2.57]}, "spacings_between_them_A": [2.152, 2.762, 2.199, 2.762, 2.152], "their_changes_from_the_crystal's_percent": [-2.4, 0.1, -0.3, 0.1, -2.5], "each_face's_anions_and_any_foreign_ones_inside": {"top": ["2 O on 2 cations at 1.97 Å, -1.21 e", "2 O on 4 cations at 2.25 Å, -1.38 e"], "bottom": ["2 O on 2 cations at 1.97 Å, -1.21 e", "2 O on 4 cations at 2.25 Å, -1.38 e"]}, "cell_A": [[5.261, 0.0, 0.0], [0.0, 5.328, 0.0], [0.0, 0.0, 28.1]], "fractional_positions": {"O": "0.8166 0.0668 0.7503; 0.6859 0.5668 0.7503; 0.2646 0.0237 0.6883; 0.2378 0.5237 0.6883; 0.7434 0.9892 0.6633; 0.7591 0.4892 0.6633; 0.1634 0.9160 0.6012; 0.3389 0.4161 0.6012; 0.6603 0.7537 0.5752; 0.8422 0.2538 0.5751; 0.2411 0.6744 0.5098; 0.2612 0.1745 0.5098; 0.7411 0.1465 0.4902; 0.7612 0.6465 0.4902; 0.1600 0.0672 0.4249; 0.3420 0.5673 0.4248; 0.6632 0.9051 0.3988; 0.8390 0.4052 0.3987; 0.2432 0.8317 0.3367; 0.2590 0.3317 0.3367; 0.7376 0.2972 0.3117; 0.7644 0.7972 0.3117; 0.3162 0.7543 0.2497; 0.1857 0.2542 0.2497", "Hf": "0.5738 0.2666 0.7140; 0.9287 0.7667 0.7140; 0.4495 0.7501 0.6374; 0.0529 0.2501 0.6374; 0.9544 0.9177 0.5391; 0.5479 0.4177 0.5391; 0.4543 0.9033 0.4609; 0.0479 0.4033 0.4609; 0.9493 0.0709 0.3626; 0.5528 0.5709 0.3626; 0.0735 0.5543 0.2860; 0.4285 0.0544 0.2860"}}, "run_times": ["a crystal's r²SCAN+rVV10 relaxation in VASP, with steps from PET-MAD, 2 runs (12 atoms): 266 to 473 s each on 16 vCPUs (AMD EPYC).", "a search of the faces with the learned potential PET-MAD, 3 runs (36 atoms): 87 to 167 s each on 16 vCPUs (AMD EPYC, Intel Xeon).", "a film's r²SCAN+rVV10 relaxation in VASP, with steps from PET-MAD (36 atoms): 797 s on 16 vCPUs (AMD EPYC).", "relaxations with the learned potential PET-MAD, 2 runs (36 atoms): 20 to 23 s each on 8 vCPUs (AMD EPYC).", "a film's single points in VASP, in r²SCAN+rVV10, r²SCAN, PBEsol and the LDA, with Bader's charges by critic2 (36 atoms): 651 s on 16 vCPUs (AMD EPYC).", "a film's one-shot HSE06 single point in VASP, after one in r²SCAN+rVV10 (36 atoms): 240 s on 16 vCPUs (AMD EPYC).", "a film's HSE06 single point in VASP, after one in r²SCAN+rVV10 (36 atoms): 1,643 s on 32 vCPUs (AMD EPYC).", "a crystal's single points in VASP, in r²SCAN+rVV10, r²SCAN, PBEsol and the LDA, with Bader's charges by critic2, 2 runs (12 atoms): 158 to 233 s each on 8 vCPUs (AMD EPYC, Intel Xeon).", "a crystal's one-shot HSE06 single point in VASP, after one in r²SCAN+rVV10, 3 runs (12 atoms): 93 to 135 s each on 8 vCPUs (AMD EPYC, Intel Xeon).", "a crystal's HSE06 single point in VASP, after one in r²SCAN+rVV10, 2 runs (12 atoms): 490 to 631 s each on 16 vCPUs (AMD EPYC).", "a crystal's single points in VASP, in r²SCAN+rVV10, r²SCAN, PBEsol and the LDA, with Bader's charges by critic2 (12 atoms): 176 s on 16 vCPUs (AMD EPYC).", "a crystal's HSE06 single point in VASP, after one in r²SCAN+rVV10 (12 atoms): 583 s on 32 vCPUs (AMD EPYC)."]}